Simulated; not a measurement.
{"formula": "KCuZrSe3", "space_group": "Cmcm", "property": "relaxed structure and formation energy", "method": {"name": "r²SCAN", "program": "dft", "known_error": "On compounds other than oxides and halides in our tests, it missed measured formation enthalpies by 0.06 eV per atom and volumes by 1.6% on average. Its competing phases and elements may have used one too. Put on one zero, their energies agreed within 0.13 meV per atom in nine of ten, but about one magnetic run in fifty ended in another state."}, "notes": ["A learned potential took the relaxation's first steps, and DFT finished it. No distortion of lower symmetry was looked for, except any that an order of spins or orbitals brings, so the crystal may be unstable against one.", "The hull is built from a list of measured and predicted phases of these elements, in the same method. Most of those were relaxed by a learned potential and then loosely by DFT, which in a few left the potential's cell as it was.", "In our tests the cohesive energies of 22 transition metals missed by 0.4 eV per atom on average, and a compound carries its elements' errors in proportion.", "A label such as Se1 counts that element's sites, in the structure's order.", "The formation energy is relative to bcc K, fcc Cu, ω-Zr (lower in r²SCAN than its usual form) and trigonal Se.", "Our list of phases has no other structure of this formula, so none was compared.", "r²SCAN puts Cu's and Ag's filled d levels too high, so such a compound's gap is typically 0.6 to 1.1 eV too narrow, and can close."], "caution": "Some of these results are doubtful; see the notes after them.", "values": {"formation_energy_eV_per_atom": -1.326, "energy_above_hull_meV_per_atom": 0, "cohesive_energy_eV_per_atom": 4.33, "band_gap_eV": 0.51, "gap_is_direct": true, "least_direct_gap_eV": 0.51, "density_g_per_cm3": 4.9, "volume_Å3_per_atom": 24.34, "magnetic_order": "none", "dimensions_of_bonding": 3, "is_polar": false, "nearest_neighbours_Å": {"Cu–Se": 2.4, "Zr–Se": 2.72, "K–Se": 3.29}, "neighbours": {"K": "8 Se (2 at 3.29, 4 at 3.37 and 2 at 3.60 Å)", "Cu": "4 Se (2 at 2.40 and 2 at 2.44 Å) and 4 Zr at 3.25 Å [CuSe₄ tetrahedron, angles 106 to 113°]", "Zr": "6 Se (4 at 2.72 and 2 at 2.74 Å) and 4 Cu at 3.25 Å [ZrSe₆ octahedron]", "Se1": "2 Cu at 2.44 Å (106° apart), 2 Zr at 2.74 Å and 2 K at 3.29 Å", "Se2": "1 Cu at 2.40 Å, 2 Zr at 2.72 Å and 3 K (2 at 3.37 and 1 at 3.60 Å)"}, "shortest_distances_of_other_pairs_Å": {"K–Cu": 3.76, "K–K": 3.9, "Cu–Cu": 3.9, "Zr–Zr": 3.9}, "lowest_mixture_of_other_formulas": [{"formula": "K2Cu2ZrSe4", "space_group": "C2/m", "share_of_atoms": 0.75, "formation_energy_eV_per_atom": -1.167, "structure_is_from": "Alexandria"}, {"formula": "ZrSe2", "space_group": "P-3m1", "share_of_atoms": 0.25, "formation_energy_eV_per_atom": -1.577, "structure_is_from": "the Materials Project"}], "energy_above_that_mixture_meV_per_atom": -57}, "measured": ["Measured: band gap 0.9 eV (powder, diffuse reflectance)."], "structure": {"cell": {"a": 3.898, "b": 14.682, "c": 10.206}, "sites": [["K", "4c", 0, 0.2519, 0.25], ["Cu", "4c", 0, 0.5328, 0.25], ["Zr", "4a", 0, 0, 0], ["Se", "4c", 0, 0.9328, 0.25], ["Se", "8f", 0, 0.3765, 0.5541]], "relaxed_in": "r²SCAN", "before_relaxation": {"source": "a calculated one from the Materials Project", "space_group": "Cmcm", "cell": {"a": 3.907, "b": 14.955, "c": 10.242}, "sites": [["K", "4c", 0, 0.2507, 0.25], ["Cu", "4c", 0, 0.5315, 0.25], ["Zr", "4a", 0, 0, 0], ["Se", "4c", 0, 0.9317, 0.25], ["Se", "8f", 0, 0.3776, 0.5541]]}}, "notes_on_the_results": {"notes": ["With a gap as narrow as this crystal's, r²SCAN can put the wrong valley lowest, as it does in Ge.", "Through its 4 Se, Cu shares edges with 4 Zr, and corners with 2 Cu (Cu–Se–Cu 106°). Through its 6 Se, Zr shares edges with 4 Cu and 2 Zr, and corners with 2 Zr (Zr–Se–Zr 138°). That count leaves out K.", "The relaxed crystal is itself among the listed phases, one from the Materials Project, and the Materials Project or the COD lists a sample in its space group.", "No moments survive from a start with parallel spins.", "The band gap is direct, at Γ."]}, "run_times": {"relaxation_and_ground_state": ["r²SCAN single point, 3 runs (12 atoms): from 13 s (48 k-points, spin-polarised) to 21 s (192 k-points) on 4 vCPUs, summing to 48 s.", "r²SCAN relaxation (12 atoms, 81 k-points, 5 steps): 42 s on 4 vCPUs (Intel Xeon Platinum 8375C).", "r²SCAN single point with band energies, 2 runs (12 atoms, 96 k-points): 18 s (bands at 8 k-points) and 34 s (bands at 99 k-points) on 4 vCPUs (Intel Xeon).", "Together these used 9.5 vCPU-minutes."]}}